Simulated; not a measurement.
{"formula": "Rb3CeTb3Se8", "space_group": "R-3m", "property": "band gap", "method": {"name": "HSE06, without phonons or spin–orbit coupling", "program": "our DFT code", "known_error": "In our three tests on gaps that end in an empty f level, HSE06 without spin–orbit coupling lay 0 to 1.1 eV above the measured optical gap."}, "notes": ["Real 4f levels can lie within the gap, and absorb light below it.", "Coordinates of k are in the reciprocal axes of the conventional cell.", "The remaining notes are on the crystal's structure and ground state.", "Tb is calculated as trivalent, with its 4f electrons held in the core, so their moment and levels are left out. Its PAW file is pslibrary's, regenerated with an added f projector that was set by agreement with VASP.", "r²SCAN leaves the 4f electron of trivalent Ce at the Fermi level, which can make an insulator a metal. A partly filled 4f shell has several states in r²SCAN, and a calculation can end in one that is up to 0.1 eV per atom above the lowest."], "caution": "The crystal's structure or ground state is in some doubt; see the notes after the results.", "structure": {"cell": {"a": 8.362, "c": 23.985}, "sites": [["Rb", "9d", 0.5, 0, 0.5], ["Ce", "3a", 0, 0, 0], ["Tb", "9e", 0.5, 0, 0], ["Se", "6c", 0, 0, 0.2677], ["Se", "18h", 0.1661, 0.8339, 0.065]], "relaxed_in": "r²SCAN+rVV10", "starting_structure": "a calculated one from the Alexandria database"}, "values": {"band_gap_eV": 1.96, "gap_type": "indirect", "valence_top_at": "Γ", "conduction_bottom_at": "zone-boundary point k = (0, 0, 1.5)", "least_direct_gap_eV": 2.02, "least_direct_gap_at": "zone-boundary point k = (0, 0, 1.5)"}, "ground_state": {"method": "r²SCAN+rVV10", "program": "our DFT code", "energy_above_hull_meV_per_atom": 26, "band_gap_eV": 1.07, "magnetic_order_without_the_4f_moments_of_Tb": "none"}, "notes_on_the_results": {"notes": ["The remaining notes are on the crystal's structure and ground state.", "Its Ce comes out tetravalent, with no moment, which is doubtful in a compound without N, O, F or Cl: in our tests Ce was trivalent in all 30 such compounds that had a gap and a measured structure, though most of their formulas ask for that. So the real crystal, if it exists, may have moments on Ce, and then a narrower gap or none, whatever the method's usual error."]}, "run_times": {"this_property": ["Our DFT code, HSE06 single point with band energies (15 atoms, 50 k-points, bands at 2 k-points): 4.1 min on 16 vCPUs (Intel Xeon)."]}}